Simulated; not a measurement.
{"formula": "Rh2CoAl", "space_group": "P4/mmm", "property": "relaxed structure and formation energy", "method": {"name": "r²SCAN", "program": "dft", "known_error": "On magnetic metals in our tests, it missed measured formation enthalpies by 0.08 eV per atom and volumes by 2% on average. Its competing phases and elements may have used any of our builds. Put on one zero, their energies agreed within 0.13 meV per atom in nine of ten, but about one magnetic run in fifty ended in another state."}, "notes": ["A learned potential took the relaxation's first steps, and DFT finished it. No distortion of lower symmetry was looked for, except any that an order of spins or orbitals brings, so the crystal may be unstable against one.", "The hull is built from a list of measured and predicted phases of these elements, in the same method. Most of those were relaxed by a learned potential and then loosely by DFT, which in a few left the potential's cell as it was.", "In our tests the cohesive energies of 22 transition metals missed by 0.4 eV per atom on average, and a compound carries its elements' errors in proportion.", "The states at the Fermi level are averaged over about 0.1 eV.", "r²SCAN puts the magnetic metals Cr, Fe and Co too low in energy beside many of their compounds, so one that has been made can seem unstable, most of all where that element is among its competing phases. In our tests, the formation energies of CoSb, Co₂P, Zr₂Co, HfCo₂, FeGe, FeSi and Cr₃Si lay about 0.1 to 0.2 eV per atom above measured ones, but those of Pt's alloys with Cr or Fe (CrPt₃, FePt, FePt₃ and Fe₃Pt) lay about as far below.", "r²SCAN can give a metal moments that are too large, or that the real one lacks, and can choose the wrong order."], "caution": "Some of these results are doubtful; see the notes after them.", "values": {"formation_energy_eV_per_atom": -0.547, "energy_above_hull_meV_per_atom": 50, "cohesive_energy_eV_per_atom": 5.35, "band_gap_eV": 0.0, "states_at_fermi_level_per_eV_per_atom": 0.55, "unenhanced_sommerfeld_coefficient_mJ_per_K2_per_mol_of_atoms": 1.29, "density_g_per_cm3": 9.3, "volume_Å3_per_atom": 13.02, "magnetic_order": "ferromagnetic", "kind_of_order_is_decided_in_this_method": true, "net_moment_μB_per_formula_unit": 3.13, "dimensions_of_bonding": 3, "is_polar": false, "nearest_neighbours_Å": {"Rh–Al": 2.55, "Rh–Co": 2.59}, "neighbours": {"Rh": "4 Al at 2.55 Å, 4 Co at 2.59 Å and 6 Rh (4 at 2.92, 1 at 2.98 and 1 at 3.12 Å)", "Co": "8 Rh at 2.59 Å and 4 Co at 2.92 Å", "Al": "8 Rh at 2.55 Å and 4 Al at 2.92 Å"}, "shortest_distances_of_other_pairs_Å": {"Co–Al": 3.05}, "lowest_mixture_of_other_formulas": [{"formula": "RhAl", "space_group": "Pm-3m", "share_of_atoms": 0.5, "formation_energy_eV_per_atom": -1.167, "structure_is_from": "the Materials Project"}, {"formula": "Co7Rh6", "space_group": "R-3m", "share_of_atoms": 0.464, "formation_energy_eV_per_atom": -0.029, "structure_is_from": "our own calculations"}, {"formula": "Rh", "share_of_atoms": 0.036}], "energy_above_that_mixture_meV_per_atom": 50}, "structure": {"cell": {"a": 2.922, "c": 6.1}, "sites": [["Rh", "2g", 0, 0, 0.2554], ["Co", "1c", 0.5, 0.5, 0], ["Al", "1d", 0.5, 0.5, 0.5]], "relaxed_in": "r²SCAN", "before_relaxation": {"source": "a calculated one from the Alexandria database", "space_group": "P4/mmm", "cell": {"a": 2.922, "c": 6.23}, "sites": [["Rh", "2g", 0, 0, 0.257], ["Co", "1c", 0.5, 0.5, 0], ["Al", "1d", 0.5, 0.5, 0.5]]}}, "notes_on_the_results": {"notes": ["The formation energy is relative to fcc Rh, ferromagnetic fcc Co (lower in r²SCAN than its usual form) and fcc Al.", "Another structure of this formula, one built by analogy with a form of Rh₂FeAl, in space group Fm-3m, lies 5 meV per atom above the crystal, which counts as a tie, and has nearly the same volume."]}, "run_times": {"relaxation_and_ground_state": ["The learned potential PET-OMat, first guess at the structure, which DFT may not use (4 atoms): 8 s on 4 vCPUs (AMD EPYC).", "r²SCAN single point, 12 runs: from 8 s (4 atoms, 576 k-points, light settings) to 38 s (8 atoms, 864 k-points, spin-polarised) on 4 vCPUs (Intel Xeon), summing to 3.5 min.", "r²SCAN single point, 2 runs (16 atoms, spin-polarised, light settings): 13 s (150 k-points) and 27 s (192 k-points) on 16 vCPUs (Intel Xeon).", "r²SCAN relaxation (4 atoms, 648 k-points, spin-polarised, 6 steps): 25 s on 4 vCPUs (Intel Xeon).", "r²SCAN relaxation, 2 runs (spin-polarised): 14 s (8 atoms, 507 k-points, 7 steps) and 30 s (4 atoms, 4,046 k-points, 5 steps) on 16 vCPUs (Intel Xeon).", "r²SCAN single point (8 atoms, 288 k-points, spin-polarised, light settings): 42 s on 4 vCPUs (Intel Xeon).", "r²SCAN relaxation (8 atoms, 400 k-points, spin-polarised, 5 steps): 36 s on 16 vCPUs (Intel Xeon).", "r²SCAN single point with band energies (4 atoms, 4,046 k-points, bands at 364 k-points, spin-polarised): 15 s on 16 vCPUs (Intel Xeon).", "Together these used 55 vCPU-minutes."]}}